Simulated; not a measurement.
{"formula": "C6H4N6", "space_group": "P2_1/c", "property": "Bader charges", "method": {"name": "r²SCAN+rVV10, with Bader's analysis of the density", "program": "our DFT code", "known_error": "In our tests on over 100 crystals, our DFT code's and VASP's mean charges of an element differed by 0.01 e in the median, and by about 0.3 e at most, in perchlorates, where our DFT code's match a calculation with all the electrons."}, "notes": ["Sites are numbered by element in the order of the structure's list, and are given only where an element's atoms differ by 0.05 e or more.", "A Bader charge is not an oxidation state: in a salt it's usually smaller, and in an alloy it also counts how the atoms share the space.", "Our own script averages the atoms' charges, and gives any maximum of the density on a bond between two like atoms of a non-metal or metalloid to those atoms.", "The remaining notes are on the crystal's structure and ground state.", "In a crystal of molecules, the gap in r²SCAN+rVV10 was typically 35 to 45% narrower than by G₀W₀ in our tests."], "values": {"mean_charges_e": {"C": 0.12, "H": 0.07, "N": -0.17}, "charges_of_unlike_sites_e": {"C1": -0.02, "C2": -0.02, "C3": 0.39, "C4": -0.02, "C5": 0.4, "C6": -0.01, "N1": -0.17, "N2": 0.11, "N3": -0.43, "N4": -0.43, "N5": -0.17, "N6": 0.09}, "mean_basin_volumes_Å3": {"C": 10.2, "H": 6.4, "N": 13.8}}, "structure": {"cell": {"a": 6.686, "b": 19.95, "c": 5.15, "beta": 97.53}, "sites": [["C", "4e", 0.0117, 0.1789, 0.2459], ["C", "4e", 0.0179, 0.5886, 0.8501], ["C", "4e", 0.1507, 0.0868, 0.5172], ["C", "4e", 0.156, 0.68, 0.1212], ["C", "4e", 0.1653, 0.1325, 0.3131], ["C", "4e", 0.1709, 0.6347, 0.9189], ["H", "4e", 0.0242, 0.2141, 0.0886], ["H", "4e", 0.0298, 0.5535, 0.692], ["H", "4e", 0.2746, 0.7164, 0.1754], ["H", "4e", 0.3023, 0.6345, 0.8164], ["N", "4e", 0.3009, 0.0022, 0.7566], ["N", "4e", 0.3067, 0.5371, 0.4158], ["N", "4e", 0.3137, 0.0423, 0.5788], ["N", "4e", 0.3393, 0.1278, 0.1871], ["N", "4e", 0.3647, 0.169, 0.018], ["N", "4e", 0.4092, 0.2031, 0.859]], "relaxed_in": "r²SCAN+rVV10", "starting_structure": "a measured one from the Crystallography Open Database"}, "ground_state": {"method": "r²SCAN+rVV10", "program": "our DFT code", "energy_above_hull_meV_per_atom": 444, "magnetic_order": "none"}, "run_times": {"this_property": ["Our DFT code, r²SCAN+rVV10 single point with Bader charges (64 atoms, 56 k-points): 29 s on 16 vCPUs (AMD EPYC)."]}}